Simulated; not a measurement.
{"formula": "Hf4FeCo", "space_group": "I422", "property": "plasma frequency and Fermi velocity", "method": {"name": "r²SCAN", "program": "The DFT code and BoltzTraP2 26.3.1", "known_error": "In our tests on 28 metals, its plasma frequencies missed the measured ones by 13% in the median and were mostly too high, most of all in the magnets Fe and FeSn, at 1.7 and 2.6 times the measured."}, "notes": ["BoltzTraP2 interpolated the bands from 428 irreducible k-points. The sums over the Fermi surface are at 300 K, without spin–orbit coupling. The plasma frequency is Drude's, unscreened. All electrons are taken to have one mean free path λ, which isn't calculated. Correlations that make electrons heavier are left out.", "These are the figures of the magnetic order that is given, and can change much with that order.", "The remaining notes are on the crystal's structure and ground state.", "r²SCAN puts the magnetic metals Cr, Fe and Co too low in energy beside many of their compounds, so one that has been made can seem unstable, most of all where that element is among its competing phases.", "r²SCAN can give a metal moments that are too large, or that the real one lacks, and can choose the wrong order."], "caution": "The crystal's structure or ground state is in some doubt; see the notes after the results.", "structure": {"cell": {"a": 6.206, "c": 5.601}, "sites": [["Hf", "8j", 0.3228, 0.8228, 0.25], ["Fe", "2a", 0, 0, 0], ["Co", "2b", 0, 0, 0.5]], "relaxed_in": "r²SCAN", "starting_structure": "a calculated one from the Alexandria database"}, "values": {"plasma_frequency_eV": 2.4, "rms_fermi_velocity_1e5_m_per_s": 2.38, "resistivity_times_mean_free_path_1e-16_ohm_m2": 23.3, "lowest_plasma_frequency_eV": 2.26, "highest_plasma_frequency_eV": 2.47, "resistivity_times_mean_free_path_along_best_axis_1e-16_ohm_m2": 23.3, "resistivity_times_mean_free_path_along_worst_axis_1e-16_ohm_m2": 23.3}, "ground_state": {"method": "r²SCAN", "program": "dft", "energy_above_hull_meV_per_atom": 88, "magnetic_order": "antiferromagnetic"}, "notes_on_the_results": {"notes": ["The plasma frequency is 2.47 eV in the ab plane and 2.26 along c, with a root mean square of 2.40. On their own k-mesh, these sums have 0.70 states per eV and atom at the Fermi level.", "The remaining notes are on the crystal's structure and ground state.", "In its magnetic order, a distortion strains the crystal by up to 0.3%, which is averaged out in the structure that is given."]}, "run_times": {"this_property": ["r²SCAN single point with band energies, 5 runs (12 atoms, 384 k-points, spin-polarised): from 46 s (bands at 177 k-points) to 2.6 min (bands at 320 k-points) on 16 vCPUs (AMD EPYC), summing to 9.3 min.", "BoltzTraP2, band interpolation and Boltzmann transport, 3 runs (12 atoms, 18 bands): from 5 s (78 irreducible k-points) to 7 s (428 irreducible k-points) on 4 vCPUs (AMD EPYC), summing to 18 s.", "Together these used 2.5 vCPU-hours."]}}